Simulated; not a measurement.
{"formula": "RhInSn", "space_group": "F-43m", "property": "Mössbauer parameters", "of": {"nucleus": "119Sn"}, "method": {"name": "r²SCAN", "program": "dft", "known_error": "In our tests its isomer shifts missed 27 measured ones by 0.12 mm/s on average, and its splittings were typically a quarter off, and too large for tin(II)."}, "notes": ["The parameters are for atoms at rest. Velocities are for the γ ray of 23.87 keV.", "The isomer shift is against CaSnO₃ or SnO₂, from the density at the nucleus by a straight line that is fitted to the measured shifts of 27 sites. How well it ranks similar crystals hasn't been tested.", "The values leave out spin–orbit coupling."], "values": {"sites": {"Sn": {"isomer_shift_mm_per_s": 1.71, "quadrupole_splitting_mm_per_s": 0}}}, "structure": {"cell": {"a": 6.317}, "sites": [["Rh", "4a", 0, 0, 0], ["In", "4c", 0.25, 0.25, 0.25], ["Sn", "4d", 0.75, 0.75, 0.75]], "relaxed_in": "r²SCAN", "starting_structure": "a calculated one from the Open Quantum Materials Database"}, "ground_state": {"method": "r²SCAN", "program": "dft", "energy_above_hull_meV_per_atom": 50, "magnetic_order": "none"}, "notes_on_the_results": {"notes": ["By Löwdin's projections, Sn's valence shell holds 1.28 s and 2.50 p electrons. These counts move charge from anions to cations, so they compare only between sites with like neighbours, and to about 0.03 electron. In a few test crystals an s electron was worth about +3.6 mm/s of shift, and a p electron −0.4."]}, "run_times": {"this_property": ["r²SCAN single point with electric field gradients, 2 runs (3 atoms): 15 s (18×18×18 k-mesh) and 28 s (25×25×25 k-mesh) on 4 vCPUs (AMD EPYC).", "r²SCAN single point (3 atoms, 15×15×15 k-mesh): 11 s on 4 vCPUs (AMD EPYC).", "Together these used 3.6 vCPU-minutes."]}}